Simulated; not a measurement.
{"formula": "Na4SrGe2Se6", "space_group": "C2", "property": "spin–orbit splittings at the band edges", "method": {"name": "r²SCAN with spin–orbit coupling", "program": "dft", "known_error": "In our tests on 11 semiconductors with no atom heavier than tellurium, r²SCAN's split-off energies were typically 5% under the measured ones (in Carrier and Wei, arXiv:cond-mat/0403409), while its gaps are usually too narrow, and its spin splittings have had only one test against measurement (Sakano et al., arXiv:1205.3005)."}, "notes": ["The bands, and so the gap, were made self-consistent with spin–orbit coupling, with no atom moved.", "Coordinates of k are in the reciprocal axes of the conventional cell.", "The remaining notes are on the crystal's structure and ground state.", "The gap in r²SCAN+rVV10 is typically 20 to 30% too narrow, by our tests."], "values": {"r²SCAN_gap_without_the_coupling_eV": 2.56, "r²SCAN_gap_with_the_coupling_eV": 2.54, "valence_top_at": "near k = (0.02, 0.77, −0.5)", "conduction_bottom_at": "near k = (0.62, 0, −0.04)", "valence_spin_splitting_meV": 12, "conduction_spin_splitting_meV": 2}, "structure": {"cell": {"a": 7.118, "b": 12.289, "c": 7.959, "beta": 107.31}, "sites": [["Na", "2a", 0, 0, 0], ["Na", "2a", 0, 0.3291, 0], ["Na", "2a", 0, 0.6544, 0], ["Na", "2b", 0, 0.1616, 0.5], ["Sr", "2b", 0, 0.4937, 0.5], ["Ge", "4c", 0.0517, 0.8276, 0.6594], ["Se", "4c", 0.2324, 0.8248, 0.2466], ["Se", "4c", 0.2377, 0.9878, 0.752], ["Se", "4c", 0.246, 0.6705, 0.7526]], "relaxed_in": "r²SCAN+rVV10", "starting_structure": "a guess, made by putting other elements into another crystal's structure, and relaxing or resizing it with learned potentials"}, "ground_state": {"method": "r²SCAN+rVV10", "program": "dft", "energy_above_hull_meV_per_atom": 0, "magnetic_order": "none"}, "notes_on_the_results": {"notes": ["Without the coupling, neither edge is a threefold level that lies clear of the other bands, so no split-off energy is given.", "Spins at the valence edge: the band's two branches lie 12 meV apart. The edge lies 0.119 Å⁻¹ from the zone-boundary point k = (0, 1, 0.5), where time reversal makes them meet, and 5.8 meV higher than the band there. Near that point they part by 2αk, with α of 0.06 eV Å roughly along [3 0 2] and next to nothing across it. But the edge lies in a direction in which they part far less, so it has been moved by something else, and no linear coefficient describes it.", "Spins at the conduction edge: the band's two branches lie 1.5 meV apart. The edge is a valley away from the k-points at which time reversal makes them meet, so it has no linear coefficient."]}, "run_times": {"this_property": ["r²SCAN single point, 2 runs (13 atoms): 24 s (30 k-points) and 54 s (108 k-points) on 4 vCPUs (Intel Xeon).", "r²SCAN single point with band energies (13 atoms, 30 k-points, bands at 70 k-points): 22 s on 16 vCPUs (Intel Xeon).", "r²SCAN single point with band energies, 2 runs (13 atoms, 30 k-points): 38 s (bands at 15 k-points) and 46 s (bands at 28 k-points) on 4 vCPUs (Intel Xeon).", "r²SCAN+SOC single point with band energies (13 atoms, 30 k-points, with a search for the band edges over many further k-points): 2.5 min on 16 vCPUs (Intel Xeon).", "Together these used 56 vCPU-minutes."]}}